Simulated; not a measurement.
{"formula": "Sc3SnB", "space_group": "Pm-3m", "property": "vacancy", "of": {"defect": "Sn vacancy", "charge": 0}, "method": {"name": "r²SCAN supercell, relaxed in a fixed cell", "program": "dft", "known_error": "In 25 pure metals the vacancy's energy was 0.3 eV from the measured one on average and up to 1.1 eV off; no alloy or metallic compound was checked, and of magnetic compounds only two oxides, whose O vacancies were 0.3 and 0.9 eV too high."}, "notes": ["It is in a supercell of 50 atoms that repeats every 10.4 Å.", "In the compound the chemical potential of Sn is at most its element's, and wherever it is lower, the vacancy costs less by as much.", "The values leave out spin–orbit coupling."], "caution": "The crystal's structure or ground state is in some doubt; see the notes after the results.", "values": {"formation_energy_with_its_atom_put_in_its_element_eV": 4.47, "the_same_with_no_atom_moved_eV": 4.8, "element_as": "grey Sn (space group Fd-3m)", "change_of_net_moment_muB": 0.0}, "structure": {"cell": {"a": 4.647}, "sites": [["Sc", "3c", 0, 0.5, 0.5], ["Sn", "1a", 0, 0, 0], ["B", "1b", 0.5, 0.5, 0.5]], "relaxed_in": "r²SCAN", "starting_structure": "a measured one from the Crystallography Open Database"}, "ground_state": {"method": "r²SCAN", "program": "dft", "energy_above_hull_meV_per_atom": 0, "magnetic_order": "none"}, "notes_on_the_results": {"notes": ["Relaxing moves the nearest atoms: 12 Sc by 0.09 Å outwards.", "A learned potential (PET-OMat) gave DFT its first guess, and found no other low minimum by pushing the atoms around this vacancy.", "The remaining notes are on the crystal's structure and ground state.", "Its volume ends 5% larger than in the measured structure from which it began, which is beyond the usual error."]}, "run_times": {"this_property": ["The learned potential PET-OMat, relaxations of a supercell with a vacancy (49 atoms, 1 defect position): 27 s on 16 vCPUs (AMD EPYC).", "r²SCAN relaxation in a fixed cell, 2 runs (18 k-points, 4 steps): 23 s (49 atoms) and 29 s (50 atoms) on 16 vCPUs (AMD EPYC).", "r²SCAN single point, 5 runs: from 19 s (49 atoms, 18 k-points) to 1.8 min (49 atoms, 150 k-points) on 16 vCPUs (AMD EPYC), summing to 4.4 min.", "r²SCAN single point (5 atoms, 180 k-points): 10 s on 4 vCPUs (AMD EPYC).", "Together these used 92 vCPU-minutes.", "Its runs, timed or not, include those on the perfect crystal, but not any shared ones behind its element's energy."]}}